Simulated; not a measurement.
{"formula": "Ti4VO8", "space_group": "P1", "property": "refractive index and optical absorption", "method": {"name": "r²SCAN+U by independent particles, moved to HSE06's gap, without excitons, local fields, phonons or spin–orbit coupling", "program": "dft", "known_error": "We have no test on magnets, and in our tests on 54 other crystals with direct gaps over 1.2 eV, it missed the refractive index measured below the gap by 3% on average."}, "notes": ["In a magnet one shift for all transitions is crude, and those within an ion's own shell, which colour many such crystals, are missing.", "HSE06 can hold up moments and open a false gap in a compound that is really a metal, as many with one d electron or a mixed valence are.", "The onsets share the error of HSE06's gap. In our tests on seven magnetic oxides of Ti or V, HSE06's gap was 0.9 to 2.2 eV wider than the measured one.", "The remaining notes are on the crystal's structure and ground state.", "In our tests on oxides, the gap in r²SCAN with a U missed measured ones by 0.5 eV on average, and was about as often too wide as too narrow.", "r²SCAN+U can choose the wrong magnetic order, or give one to a crystal that really has none.", "With a U, an order of the d orbitals can distort a crystal far more than it really does."], "structure": {"cell": {"a": 5.871, "b": 5.909, "c": 5.96, "alpha": 119.55, "beta": 118.81, "gamma": 90.3}, "sites": [["Ti", "1a", 0, 0, 0], ["Ti", "1a", 0.0239, 0.5285, 0.4903], ["Ti", "1a", 0.0529, 0.4919, 0.9843], ["Ti", "1a", 0.527, 0.0202, 0.4913], ["V", "1a", 0.5267, 0.508, 0.4905], ["O", "1a", 0.2498, 0.7675, 0.9913], ["O", "1a", 0.2534, 0.265, 0.0119], ["O", "1a", 0.2572, 0.7302, 0.4489], ["O", "1a", 0.2639, 0.2435, 0.4523], ["O", "1a", 0.7811, 0.7896, 0.5353], ["O", "1a", 0.798, 0.7412, 0.9685], ["O", "1a", 0.801, 0.2665, 0.9911], ["O", "1a", 0.8027, 0.296, 0.5287]], "relaxed_in": "r²SCAN+U (U = 1.4 eV on Ti and 1 eV on V)", "starting_structure": "a calculated one from the Alexandria database"}, "values": {"refractive_index_at_long_wavelengths": 2.64, "electronic_permittivity": 6.98, "refractive_index_at_589_nm": 3.06, "refractive_index_at_589_nm_by_polarisation": {"at 27° from b": 2.6, "at 17° from a": 3.07, "at 64° from c": 3.52}, "birefringence_at_long_wavelengths": 0.45, "birefringence_at_589_nm": 0.925, "abbe_number": null, "onset_of_direct_absorption_at_1_per_μm_eV": 1.44, "onset_above_band_gap_eV": 0.21, "onset_of_direct_absorption_at_10_per_μm_eV": 1.63, "direct_absorption_at_589_nm_per_μm": 30, "efficiency_of_an_ideal_solar_cell_0.5_μm_thick_by_direct_absorption_percent": 26.9}, "ground_state": {"method": "r²SCAN+U", "program": "dft", "energy_above_hull_meV_per_atom": 152, "magnetic_order": "antiferromagnetic"}, "notes_on_the_results": {"notes": ["Every transition is moved up by 0.64 eV, which makes the least direct gap 1.42 eV, as in HSE06. The band gap in HSE06 is 1.23 eV, and without phonons nothing is absorbed between the two.", "The transition across r²SCAN+U's least direct gap is weak: its Kane energy 2|p|²/m is 0.01 eV, as a mean over polarisations. No transition at that point up to 3.0 eV higher has a mean Kane energy of 1 eV.", "Some polarisation reaches 1 per μm at 1.42 eV, and at 1.51 eV all of them do, a spread of 0.09 eV. The first polarisation lies at 16° from b and the last at 40° from c, 79° apart.", "Up to 8 eV, the mean ε₂, smoothed, has peaks of 8.4 at 2.2 eV and 4.2 at 5.8 eV.", "Light of 589 nm lies above the direct gap, so the index there is the real part of a complex one, which we haven't tested and which can change fast with the wavelength. The mean index doesn't rise from 656 nm to 486, where it is 3.41 and 1.91, so it has no Abbe number.", "Sunlight (AM1.5G) offers 38.4 mA/cm² above the band gap of 1.23 eV, of which a film 500 nm thick on a mirror, with no reflection at its front, absorbs 31.4 by direct transitions. With only the radiative loss of a perfect absorber with that gap, a film's efficiency would be 26.9%.", "The remaining notes are on the crystal's structure and ground state.", "The crystal's relaxation began in space group C2/m with 13 atoms in the primitive cell, and didn't keep that symmetry."]}, "run_times": {"this_property": ["HSE06 single point with band energies (26 atoms, 24 k-points, bands at 6 k-points, spin-polarised): 2.3 min on 16 vCPUs (AMD EPYC).", "r²SCAN+U single point with independent-particle optics, 2 runs (26 atoms, 150 k-points, spin-polarised): 5.5 min (1 k-point for the optics, 83 empty bands) and 86 min (119 empty bands) on 16 vCPUs (AMD EPYC).", "Together these used 25 vCPU-hours."]}}